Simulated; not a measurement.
{"what": "The passage of one S atom through monolayer h-BN with a four-atom hole (one B and its three neighbours).", "series": ["Non-metal atoms through monolayer h-BN with a four-atom hole (one B and its three neighbours) (the atom changes)", "S atoms through openings in monolayer h-BN (the opening changes)"], "method": "Plane-wave PAW DFT in VASP 6.6.1, with Gaussian smearing of 0.01 eV, and a correction of the energy for the cell's dipole. Structures, and every value that names no other method, are from r²SCAN+rVV10 on Γ alone, at its own lattice constant. Structures, paths and vibrations are on quicker settings (450 eV, coarser grids and softer datasets), and the values under energies are single points at 500 eV. At each minimum and top the next lower total moment was tried too. So was the next higher, if the free guest and the empty sheet have that much, if moments were opposed, or if the gap for turning a spin was under 1.2 eV. Where a low-lying state had two or more unpaired electrons on separate atoms, one start with those opposed was tried as well. The values of HSE06+D3(BJ), rev-vdW-DF2, RPBE+D3(0) are single points at those structures, from r²SCAN+rVV10's lowest spin state and any of another total within 0.4 eV, and not their own minima or saddles. D3 is added by the library dftd3, with no three-body term. The periodic cell is neutral, with one guest, and the sheet free-standing, with no substrate or field. Spin is collinear, with no spin–orbit coupling. Energies are static, with no zero-point or thermal terms, except where they say so.", "search": "The learned potential PET-MAD-S 1.6 proposed the structures: it dropped the atom on up to ten spots of each face (or of one, where they're alike) and put it at 16 random places in the sheet, all within 3.1 Å of the defect's middle, and relaxed 3 ways through, of which 1 had its minima relaxed in DFT. The minima and tops given here were then relaxed in r²SCAN+rVV10, with every atom free and the cell fixed, by our own optimiser. A hop's images were roughly relaxed across it, each with a spring to its proposed place, and its saddle was then converged with no spring. A saddle's order was tested only in the guest's own vibrations. The atom was also dropped into the widest channel in r²SCAN+rVV10 itself, and straight over the potential's best landing if that lay within the sheet and no other drop had reached it. The potential disfavours an unbonded atom, so DFT also tried it in the widest straight channel, which promised no lower way. The path is the lowest over all those hops, which may be joined through copies by symmetry. Hops that looked far lower than the highest weren't climbed. No path was tried on which the atom stays behind in place of one of the sheet's, or carries one away, so a lower route may exist.", "lab_check": "This kind missed its only measured barrier: r²SCAN+rVV10 gives 4.2 eV for H through flat graphene, four times the 1.0 eV that one lab infers for it (Sun et al., arXiv:1912.09220), perhaps of another process. H's binding to graphene is within 3% of a value inferred from its lifetime on graphite, and Si's bond in graphene's vacancy within 4% of its imaged length. Six of seven observed sites or moments are right. The exception is H on h-BN, which is seen on B in a thin film, and here rests unbonded. Nothing is checked for the chalcogenides, or for a barrier at a defect.", "known_errors": "The search can miss a lower path or minimum. Two random cases that were searched again, harder and from another seed, gave the same within 1 meV, which is too few to say how often. The cell's size is still untested for atoms. The other functionals are at the main one's lattice constant, so part of their spread is strain. In graphene and h-BN, RPBE gains about 0.8 eV for each Å by which the sheet's bonds lengthen in all, which can be most of a low barrier, and rev-vdW-DF2 a third of that. ", "definitions": "A minimum counts if the guest has pulled none of the sheet's atoms from its place and lies within 3.9 Å of the defect's axis, or else only where no other was found. A landing is the lowest such one that an atom dropped from that side relaxed into, which can lie within the sheet, or any lower one on the paths at over 0.5 Å from the middle on that side, if the way from there has the same top. A barrier is the path's top over that landing, so it leaves out the energy to get away again afterwards. The binding energy is the free atom's and the empty sheet's, less that of the deepest minimum that counts, which needn't lie on the path. A height is over the sheet's middle plane, as that lies about the atom. ", "empty_sheet": {"cell": "B35N33", "lattice_constant_A": 2.498, "faces_are_alike": true, "widest_straight_channel_radius_to_the_nuclei_A": 2.34, "buckling_A": 0.0, "cell_moment_muB": 0, "gap_between_the_cells_levels_at_Γ_eV": {"r²SCAN+rVV10": 4.22, "HSE06+D3(BJ)": 4.97}, "about": "It was relaxed from the lowest form that an earlier search, in our DFT code, had found from starts near the plain cut. One whose atoms have hopped to other sites could be lower.", "largest_move_as_the_opening_relaxed_A": 0.27}, "free_atom_moment_muB": {"r²SCAN+rVV10": 2.0, "HSE06+D3(BJ)": 2.0, "rev-vdW-DF2": 2.0, "RPBE+D3(0)": 2.0}, "outcome": "In r²SCAN+rVV10 the top lies 5.1 eV under the free atom, so the barrier and any rate are only those of moving between two bound sites, and not of getting free. In r²SCAN+rVV10 the opening holds the atom 4.8 eV more tightly than the perfect sheet's face does, so getting away costs more than passing.", "energies": {"barrier_from_above_eV": {"r²SCAN+rVV10": 0.46, "HSE06+D3(BJ)": 0.35, "rev-vdW-DF2": 0.53, "RPBE+D3(0)": 0.68}, "binding_energy_eV": {"r²SCAN+rVV10": 5.53, "HSE06+D3(BJ)": 5.61, "rev-vdW-DF2": 5.34, "RPBE+D3(0)": 5.01}, "top_over_the_free_atom_eV": {"r²SCAN+rVV10": -5.08, "HSE06+D3(BJ)": -5.25, "rev-vdW-DF2": -4.81, "RPBE+D3(0)": -4.33}, "deepest_minimum_over_an_adatom_on_the_perfect_sheet_eV": {"r²SCAN+rVV10": -4.79, "HSE06+D3(BJ)": -4.83, "rev-vdW-DF2": -4.36, "RPBE+D3(0)": -4.29}, "top_over_an_adatom_on_the_perfect_sheet_eV": {"r²SCAN+rVV10": -4.33, "HSE06+D3(BJ)": -4.48, "rev-vdW-DF2": -3.83, "RPBE+D3(0)": -3.61}}, "agreement": {"barrier_from_above": "The 4 functionals span 0.33 eV (72% of r²SCAN+rVV10's value), and agree on the sign.", "binding_energy": "The 4 functionals span 0.60 eV (11% of r²SCAN+rVV10's value), and agree on the sign.", "top_over_the_free_atom": "The 4 functionals span 0.92 eV (18% of r²SCAN+rVV10's value), and agree on the sign.", "note": "At the top the sheet's bonds are 0.28 Å shorter in all than at the landing. By a fit across our cases, that alone raises RPBE+D3(0)'s value by about 0.2 eV, as the sheet isn't at its own lattice constant, so the spread here isn't that of the fully relaxed methods."}, "the_guest's_vibrations_per_cm": {"about": "Harmonic, and negative where imaginary. The sheet is held still, so the top's lowest, which is taken as the one along the path, can be real. Those under about 100, or 200 for H, are within the noise.", "at_the_landing_from_above": [174, 440, 456], "at_the_top": [-11, 472, 572]}, "what_zero_point_energy_would_add_to_the_barrier_eV": 0.0, "rates": {"about": "Passages a second of an atom at the upper landing, by harmonic transition-state theory with no tunnelling: the prefactor times exp(−barrier/kT). The prefactor has only the guest's own vibrations and zero-point energy, with the sheet held still and soft or imaginary modes taken as at least 50 cm⁻¹, so it's rough, by a factor of ten or more. It leaves out getting away on the far side, and the atom's leaving, pairing or etching the sheet by easier ways.", "at_25_C": {"log10_of_the_prefactor_per_s": 12.5, "log10_of_the_rate_per_s": {"r²SCAN+rVV10": 4.8, "HSE06+D3(BJ)": 6.6, "rev-vdW-DF2": 3.6, "RPBE+D3(0)": 1.0}, "spread_in_decades": 5.6}, "at_400_C": {"log10_of_the_prefactor_per_s": 12.6, "log10_of_the_rate_per_s": {"r²SCAN+rVV10": 9.1, "HSE06+D3(BJ)": 10.0, "rev-vdW-DF2": 8.6, "RPBE+D3(0)": 7.5}, "spread_in_decades": 2.5}}, "landing_from_above": {"height_A": 1.1, "nearest_neighbours_A": {"B": [1.81, 1.81]}, "moment_in_the_guest's_paw_sphere_muB": 0.0, "guest_bader_charge_e": -1.26, "largest_move_of_a_sheet_atom_A": 0.58, "sheet_bonds_opened": ["B–B from 2.00 to 2.66 Å"], "cell_moment_muB": 0, "gap_between_the_cells_levels_at_Γ_eV": {"r²SCAN+rVV10": 3.7, "HSE06+D3(BJ)": 4.45}}, "top_of_the_path": {"height_A": 0.0, "nearest_neighbours_A": {"B": [1.76, 1.76]}, "moment_in_the_guest's_paw_sphere_muB": 0.0, "guest_bader_charge_e": -1.33, "largest_move_of_a_sheet_atom_A": 0.36, "sheet_bonds_opened": ["B–B from 2.00 to 2.72 Å"], "cell_moment_muB": 0, "gap_between_the_cells_levels_at_Γ_eV": {"r²SCAN+rVV10": 3.74, "HSE06+D3(BJ)": 4.53}, "energy_of_deforming_the_sheet_alone_eV": 1.79}, "held_in_the_widest_channel": {"about": "In r²SCAN+rVV10 on the quicker settings, with the atom held at the height at which that is narrowest, and all else roughly relaxed on a spring. It needn't be a minimum or a saddle.", "over_the_free_atom_eV": 1.15}, "path": {"about": "From above to below, in r²SCAN+rVV10 on the quicker settings. Energies count from the landing from above, and the images' include the smearing's entropy. Images are only roughly relaxed, on springs, and can lie a few per cent over a saddle. Of two humps in a hop that mirror each other only one was climbed.", "steps": [{"minimum_eV": 0.0, "height_A": 1.1, "nearest_neighbours_A": {"B": [1.81, 1.81]}}, {"hop": "climbed", "top_eV": 0.48, "images_height_A": [1.1, 0.69, 0.0, -0.69, -1.1], "images_eV": [0.0, 0.18, 0.48, 0.18, 0.0], "images_cell_moment_muB": [0.0, 0.0, 0.0, 0.0, 0.0]}, {"minimum_eV": 0.0, "height_A": -1.1, "nearest_neighbours_A": {"B": [1.81, 1.81]}}], "crosses_this_far_from_the_axis_A": 1.0}, "structures": {"about": "Cartesian positions in Å, from r²SCAN+rVV10, of the guest and then of 24 of the sheet's atoms about its way.", "cell": [[14.99, 0.0, 0.0], [-7.495, 12.982, 0.0], [0.0, 0.0, 14.0]], "empty": ["B -1.00 2.12 0.00", "N -1.22 3.57 0.00", "B 1.34 -1.93 0.00", "N 2.48 -2.84 0.00", "B 2.34 -0.20 0.00", "N 3.70 -0.73 0.00", "B 1.00 2.12 0.00", "N 2.26 1.31 0.00", "B 0.00 4.33 0.00", "N 1.22 3.57 0.00", "B 3.75 -2.17 0.00", "B 3.61 2.08 0.00", "B -4.95 -0.01 0.00", "N -3.70 -0.73 0.00", "B -2.48 -4.29 0.00", "N -1.22 -4.98 0.00", "B -3.75 -2.17 0.00", "N -2.48 -2.84 0.00", "B -2.34 -0.20 0.00", "B -3.61 2.08 0.00", "N -2.26 1.30 0.00", "B 0.00 -4.17 0.00", "B -1.34 -1.93 0.00", "N 0.00 -2.61 0.00"], "landing_from_above": ["S -1.05 -0.61 1.30", "B -1.06 2.20 0.03", "N -1.23 3.63 -0.09", "B 1.38 -2.02 0.03", "N 2.52 -2.88 -0.09", "B 2.33 -0.23 0.01", "N 3.70 -0.75 -0.02", "B 0.97 2.13 0.01", "N 2.23 1.29 0.02", "B 0.00 4.36 -0.07", "N 1.20 3.57 -0.02", "B 3.78 -2.18 -0.07", "B 3.58 2.07 0.01", "B -4.97 0.02 0.09", "N -3.71 -0.68 0.25", "B -2.47 -4.31 0.09", "N -1.22 -5.03 0.02", "B -3.70 -2.14 0.23", "N -2.45 -2.87 0.25", "B -2.50 0.09 0.47", "B -3.68 2.18 -0.01", "N -2.38 1.49 0.12", "B 0.05 -4.28 -0.01", "B -1.17 -2.21 0.47", "N 0.10 -2.80 0.11"], "top_of_the_path": ["S -0.86 -0.49 0.00", "B -1.09 2.25 0.00", "N -1.25 3.67 0.00", "B 1.40 -2.07 0.00", "N 2.55 -2.91 0.00", "B 2.33 -0.25 0.00", "N 3.70 -0.76 0.00", "B 0.95 2.14 0.00", "N 2.21 1.28 0.00", "B 0.00 4.38 0.00", "N 1.19 3.58 0.00", "B 3.79 -2.19 0.00", "B 3.57 2.06 0.00", "B -4.98 0.03 0.00", "N -3.71 -0.67 0.00", "B -2.46 -4.33 0.00", "N -1.21 -5.05 0.00", "B -3.68 -2.12 0.00", "N -2.43 -2.88 0.00", "B -2.50 0.13 0.00", "B -3.71 2.22 0.00", "N -2.42 1.56 0.00", "B 0.07 -4.33 0.00", "B -1.14 -2.23 -0.01", "N 0.14 -2.88 0.00"]}, "run_times": ["r²SCAN+rVV10 relaxations of the perfect sheet's unit in VASP, at eight lattice constants (2 atoms): 412 s on 8 vCPUs (AMD EPYC).", "r²SCAN+rVV10 relaxation in VASP, with any trials of other spin states, 5 runs (68 to 69 atoms): 303 to 6,486 s each on 16 vCPUs (AMD EPYC).", "a search for resting places and paths, by the learned potential PET-MAD-S 1.6 (69 atoms): 319 s on 8 vCPUs (AMD EPYC).", "r²SCAN+rVV10 relaxation of one image across its path, in VASP, 5 runs (69 atoms): 285 to 1,264 s each on 16 vCPUs (AMD EPYC, Intel Xeon).", "r²SCAN+rVV10 search for a saddle in VASP, with the guest's vibrations and any trials of other spin states there (69 atoms): 2,911 s on 16 vCPUs (Intel Xeon).", "single points in VASP, with any trials of other spin states, by r²SCAN+rVV10, rev-vdW-DF2, RPBE+D3(0), 3 runs (68 to 69 atoms): 422 to 662 s each on 16 vCPUs (AMD EPYC, Intel Xeon).", "single points in VASP, with any trials of other spin states, by r²SCAN+rVV10, HSE06+D3(BJ), 3 runs (68 to 69 atoms): 208 to 492 s each on 32 vCPUs (AMD EPYC).", "single points in VASP, with any trials of other spin states, by r²SCAN+rVV10 (68 atoms): 213 s on 16 vCPUs (Intel Xeon).", "the guest's vibrations by finite differences, in r²SCAN+rVV10, in VASP (69 atoms): 379 s on 16 vCPUs (AMD EPYC).", "single points in VASP, with any trials of other spin states, by r²SCAN+rVV10, rev-vdW-DF2, RPBE+D3(0) (1 atoms): 563 s on 8 vCPUs (AMD EPYC).", "single points in VASP, with any trials of other spin states, by r²SCAN+rVV10, HSE06+D3(BJ) (1 atoms): 256 s on 8 vCPUs (AMD EPYC).", "single points in VASP, with any trials of other spin states, by r²SCAN+rVV10 (1 atoms): 139 s on 8 vCPUs (AMD EPYC)."]}